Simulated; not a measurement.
{"formula": "Cu12Sb4S13", "space_group": "I-43m", "property": "the elastic constants, and the bulk, shear and Young's moduli", "method": {"name": "small strains, starting from the crystal as relaxed in MS2", "program": "VASP 6.6.1", "run_in": "MS2", "as_run": ["VASP strained the relaxed crystal, in MS2."], "in_general": "The cell is strained slightly along each independent direction, its atoms are relaxed, and the elastic constants are read from the stresses, in the ground state's own method and magnetic order. The moduli are Hill's means for a dense polycrystal at 0 K. They say how a perfect crystal gives at first, and nothing of when it yields or breaks. Our DFT code, VASP or ABINIT gives the forces and stresses, and our own scripts fit the constants to them. Outside our DFT code they also relax the atoms, and they correct VASP's stress for its cutoff.", "caveats": ["The ground state's runs didn't search the filling of the open d or f shell, so a state of lower energy, perhaps with a gap, may have been missed."]}, "notes": ["VASP strained the relaxed crystal, in MS2."], "structure": {"cell": {"a": 10.269}, "sites": [["Cu", "12d", 0.25, 0.5, 0], ["Cu", "12e", 0.2214, 0, 0], ["Sb", "8c", 0.2249, 0.2249, 0.2249], ["S", "2a", 0, 0, 0], ["S", "24g", 0.117, 0.117, 0.6356]], "relaxed_in": "MS2", "starting_structure": "a measured one from the Crystallography Open Database"}, "values": {"bulk_modulus_in_GPa": null, "shear_modulus_in_GPa": null, "Young's_modulus_in_GPa": null}, "notes_on_the_results": {"notes": ["Stiffness: no result. A strained cell's calculation didn't finish."]}, "run_times": {"this_calculation": ["The learned potential PET-OMat, finite-difference Hessian to precondition DFT's relaxation (29 atoms): 20 s on 4 vCPUs (AMD EPYC).", "VASP, MS2 relaxation in a fixed cell for the elastic constants, unfinished (29 atoms, 7×7×7 k-mesh, spin-polarised): 10 h on 32 vCPUs (AMD EPYC).", "Together these used 320 vCPU-hours."]}}